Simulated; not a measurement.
{"film": "amorphous In–Ga–Zn oxide (In:Ga:Zn = 2:2:1)", "defect": "one added H", "method": "Plane-wave PAW DFT in VASP 6.6.1, with the potentials In_d, Ga_d_GW, Zn, O and H, at 450 eV, in a periodic amorphous cell of about 72 metal atoms, made self-consistent at the one k-point (¼, ¼, ¼). Each run begins with a rough one in PBEsol, which in a charged cell gives a BRMIX warning, as it starts from neutral atoms. Every run is a single point at a structure that r²SCAN relaxed in our DFT code, in a cell that a learned potential had quenched. A defect's structure is a minimum from a search about one site. It needn't be the lowest there, nor its charge the stable one. The cell has one defect for about 100 O, and a uniform background cancels any charge. Its O are matched to the perfect film's by the least movement, which also names any vacant site, and a distance from the defect is from the nearest of that site and its H. r²SCAN and LAK are meta-GGAs, and HSE06 is a screened hybrid. A quadrupole coupling, as NMR sees it, is C_Q = eQV_zz/h, where V_zz is the largest principal value in size of the electric field gradient at the nucleus, with the atoms at rest and no spin. η is that tensor's asymmetry, from 0 to 1, and near 1 the sign of C_Q means little. Q is 2.85783 for ²H, −25.58 for ¹⁷O, 772 for ¹¹⁵In, 107 for ⁷¹Ga and 122 for ⁶⁷Zn, in mb (Pyykkö, Mol. Phys. 116, 1328, 2018), the last good to 8%. The cores are frozen, so their polarisation is left out. The atoms described are any H, any hydroxyl's O, the nearest metal to any H on metal and, where electrons are trapped, the nearby metal or pair of metals whose spheres gain most s electrons in r²SCAN. Beside an H, those must also match the metals that hold the electrons in our DFT code. If that leaves no O or no metal, the most changed one is added, which is that within 4 Å whose 1s level the defect moves most, up or down. In, Ga and Zn count as bonded to O within 2.65, 2.35 and 2.5 Å, and to H within 2.45, 2.2 and 2.25, and H to O within 1.3.", "film's_making": "The film is modelled by 8 cubic, periodic and stoichiometric cells of 168 atoms, with no surface and no hydrogen of their own. A learned potential cooled each from a melt, at 10 K/ps from 1,900 to 700 K, at no pressure. r²SCAN relaxed the cells to zero pressure, though a cube keeps a shear stress of about 1 GPa, and aged them: it put a vacancy (neutral, and +2) or a proton at each O, or a hydride beside each metal atom, relaxed, undid that and relaxed again, and kept any form that was over 0.04 eV lower with no O–O or metal–metal bond. A wider search can still find lower ones. A sputtered or ALD film isn't made so, and its structure may differ.", "known_errors": "Against PySCF's r²SCAN with all electrons in 11 small molecules, the gradients at In, Ga and Zn were on average 10 to 12% too small with the usual potentials, and 2 to 4% with semicore ones, which free the next s and p shells. With either they were about 4% too small at O, and 3% too large at H. In four cells of amorphous InGaZnO₄, semicore potentials raised In's by 10%, Ga's by 9% and Zn's by 4%. No value here is corrected for that. In five defects' cells with the usual potentials, a cutoff of 600 eV or four k-points moved an element's in r²SCAN by under 1% on average. No larger cell was tried, and no second code has repeated a film.", "lab_check": "Against seven measured couplings of Zn, Ga and O in crystalline oxides and hydroxides, r²SCAN's median miss was 20%, which misses our bar of 15%, LAK's 20% and HSE06's 18%. r²SCAN's were 20 to 26% too small at three Ga, 43% at the one Zn, and up to 17% too large at three O. With semicore potentials, which we tried afterwards, its median miss was 18%. We found none at In or H, or in a film.", "series": "Quadrupole couplings: added H atoms in amorphous In–Ga–Zn oxide (In:Ga:Zn = 2:2:1)", "cell": {"name": "cell 3, site 80", "atoms_with_no_defect": "In28 Ga28 Zn14 O98", "side_Å": 12.84, "film's_density_g/cm³": 5.88}, "charge": "−1", "hydrogen_is": "a hydroxyl", "atoms_within_4_Å_of_the_defect_or_described_below,_by_their_numbers_in_this_cell,_xyz_in_Å": "H 168: 0.00 0.00 0.00; O 157: 0.52 -0.18 -0.82; O 138: -1.24 0.50 1.41; Ga 43: -0.31 2.09 1.22; Zn 69: -0.92 -1.24 -1.89; Ga 52: 1.67 1.27 -1.50; O 152: 0.18 2.57 -0.50; O 164: -2.08 -1.70 -0.44; In 18: 1.67 -2.19 -0.72; O 121: 0.98 1.43 2.33; Zn 64: -2.82 -0.31 0.80; In 5: -0.25 -0.08 3.28; O 117: -2.49 1.86 -1.13; O 83: -1.56 0.28 -3.01; O 148: 0.51 -1.97 2.74; O 110: 3.24 -1.38 0.36; O 80: 3.08 1.74 -0.44; O 78: 2.82 -0.06 -2.34; In 9: -0.96 2.61 -2.44; O 167: 0.88 -3.63 0.63; O 81: 1.03 2.20 -2.97; In 19: 1.57 -3.33 -3.31", "about_this_form": ["A wider search in r²SCAN has since found a lower form at this site and charge.", "In r²SCAN this form's highest filled level lies over the conduction edge or within 0.3 eV of it, so in a larger cell the band may take its electrons.", "Its H is bonded as at charge +1, and metals nearby trap the two further electrons. Except in Ga-rich films with no In, such forms nearly always lie over their site's form at +1 in HSE06, even with the Fermi level at the conduction edge."], "nuclei": [{"nucleus": "²H of atom 168", "is": "a hydroxyl's H", "neighbours_(and_how_many_O_each_metal_has)": "nearest O at 0.987 and 1.94 Å; its O has Ga at 1.97 Å (5 O), Zn at 2.08 Å (4 O), In at 2.32 Å (3 O)", "C_Q_MHz": {"r²SCAN": 0.231, "LAK": 0.23, "HSE06": 0.232}, "η": {"r²SCAN": 0.08, "LAK": 0.08, "HSE06": 0.08}}, {"nucleus": "¹⁷O of atom 157", "is": "a hydroxyl's O", "neighbours_(and_how_many_O_each_metal_has)": "Ga at 1.97 Å (5 O), Zn at 2.08 Å (4 O), In at 2.32 Å (3 O); H at 0.987 Å", "from_the_defect_Å": 0.99, "in_the_perfect_film": "Ga at 1.85 Å (4 O), Zn at 1.92 Å (4 O), In at 2.10 Å (4 O)", "moved_from_there_Å": 0.28, "in_the_perfect_film_in_r²SCAN": {"C_Q_MHz": 5.03, "η": 0.04}, "C_Q_MHz": {"r²SCAN": -5.12, "LAK": -5.37, "HSE06": -5.18}, "η": {"r²SCAN": 0.86, "LAK": 0.76, "HSE06": 0.88}}, {"nucleus": "¹¹⁵In of atom 18", "is": "a metal with a share of the trapped electrons", "neighbours": "O at 2.06, 2.13 and 2.32 Å; nearest metal In at 2.83 Å", "from_the_defect_Å": 2.84, "in_the_perfect_film": "O at 2.02, 2.08, 2.10 and 2.12 Å; nearest metal Ga at 3.05 Å", "moved_from_there_Å": 2.59, "s_electrons_gained_in_r²SCAN": 0.19, "in_the_perfect_film_in_r²SCAN": {"C_Q_MHz": 349, "η": 0.77}, "C_Q_MHz": {"r²SCAN": -349, "LAK": -362, "HSE06": -376}, "η": {"r²SCAN": 0.82, "LAK": 0.79, "HSE06": 0.81}}, {"nucleus": "¹¹⁵In of atom 19", "is": "a metal with a share of the trapped electrons", "neighbours": "O at 2.17, 2.18, 2.20, 2.29 and 2.34 Å; nearest metal In at 2.83 Å", "from_the_defect_Å": 4.95, "in_the_perfect_film": "O at 2.06, 2.09, 2.16, 2.19 and 2.28 Å; nearest metal Ga at 3.05 Å", "moved_from_there_Å": 0.18, "s_electrons_gained_in_r²SCAN": 0.06, "in_the_perfect_film_in_r²SCAN": {"C_Q_MHz": -179, "η": 0.49}, "C_Q_MHz": {"r²SCAN": 181, "LAK": 186, "HSE06": 195}, "η": {"r²SCAN": 0.16, "LAK": 0.22, "HSE06": 0.15}}], "other_atoms_within_4_Å": {"columns": "the atom (and its neighbours), its distance from the defect in Å, C_Q in MHz in the perfect film in r²SCAN, the same here in r²SCAN, LAK and HSE06, and η here in r²SCAN", "rows": ["O 138 (InGaZn) 1.94 5.74 4.26 4.00 4.43 0.50", "Ga 43 (4 O) 2.44 -21.5 -11.2 -11.3 -11.7 0.56", "Zn 69 (4 O) 2.44 20.9 18.2 18.6 18.6 0.77", "Ga 52 (5 O, was 4 O) 2.58 -13.5 -20.0 -20.3 -20.8 0.31", "O 152 (InGa2Zn, was InGaZn) 2.62 4.97 -3.09 -2.96 -3.24 0.34", "O 164 (InZn2) 2.73 4.87 5.14 4.75 5.37 0.63", "O 121 (In2Ga, was In3Ga) 2.90 2.67 5.14 4.74 5.37 0.38", "Zn 64 (3 O) 2.95 46.7 47.1 47.9 47.5 0.63", "In 5 (5 O, was 6 O) 3.29 -238 275 270 289 0.52", "O 117 (InGaZn) 3.31 3.64 4.30 4.08 4.45 0.77", "O 83 (InGa2Zn) 3.40 -2.84 -3.21 -3.00 -3.32 0.79", "O 148 (In2Ga) 3.41 3.98 5.34 5.04 5.55 0.24", "O 110 (In2Zn) 3.54 5.67 4.44 4.10 4.64 0.17", "O 80 (InGa2) 3.57 3.78 5.14 4.78 5.38 0.39", "O 78 (InGa2) 3.66 4.43 4.29 4.08 4.54 0.83", "In 9 (6 O) 3.70 224 -277 -274 -293 0.97", "O 167 (In3, was In2Zn) 3.79 6.10 4.86 4.34 5.18 0.41", "O 81 (In2Ga) 3.84 5.75 5.37 5.04 5.56 0.27"]}, "run_times": ["r²SCAN ground state, with core levels and field gradients, in VASP, 2 runs (168 to 169 atoms): 534 to 775 s each on 16 vCPUs (AMD EPYC, Intel Xeon).", "LAK ground state, with core levels and field gradients, in VASP (169 atoms): 452 s on 16 vCPUs (Intel Xeon).", "HSE06 ground state, with core levels and field gradients, in VASP (169 atoms): 2,682 s on 16 vCPUs (Intel Xeon)."]}